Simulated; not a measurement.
{"formula": "Ra3SeO6", "space_group": "R-3", "property": "spin–orbit splittings at the band edges", "method": {"name": "r²SCAN with spin–orbit coupling", "program": "dft", "known_error": "In our tests on 11 semiconductors with no atom heavier than tellurium, r²SCAN's split-off energies were typically 5% under the measured ones (in Carrier and Wei, arXiv:cond-mat/0403409), while its gaps are usually too narrow, and its spin splittings have had only one test against measurement (Sakano et al., arXiv:1205.3005)."}, "notes": ["The bands, and so the gap, were made self-consistent with spin–orbit coupling, with no atom moved.", "The crystal has an inversion, which with time reversal keeps every level twofold, so no band's spins are split.", "Coordinates of k are in the reciprocal axes of the conventional cell.", "The remaining notes are on the crystal's structure and ground state.", "Nearly all the compounds of Ra from which the hull is built are copies of like elements' compounds, so a missing competing phase is likelier than usual.", "The gap in r²SCAN is typically 20 to 30% too narrow, by our tests."], "structure": {"cell": {"a": 6.229, "c": 15.089}, "sites": [["Ra", "3a", 0, 0, 0], ["Ra", "6c", 0, 0, 0.2512], ["Se", "3b", 0, 0, 0.5], ["O", "18f", 0.0593, 0.5042, 0.2364]], "relaxed_in": "r²SCAN", "starting_structure": "a guess, made by putting other elements into another crystal's structure, with its cell estimated from like compounds, by learned potentials and a fit to DFT's volumes"}, "values": {"r²SCAN_gap_without_the_coupling_eV": 3.28, "r²SCAN_gap_with_the_coupling_eV": 3.26, "valence_top_at": "zone-boundary point k = (0.5, 0, 0.5)", "conduction_bottom_at": "Γ", "valence_spin_splitting_meV": 0, "valence_spin_splitting_coefficient_α_eV_Å": 0, "conduction_spin_splitting_meV": 0, "conduction_spin_splitting_coefficient_α_eV_Å": 0}, "ground_state": {"method": "r²SCAN", "program": "dft", "energy_above_hull_meV_per_atom": 11, "magnetic_order": "none"}, "notes_on_the_results": {"notes": ["Without the coupling, neither edge is a threefold level that lies clear of the other bands, so no split-off energy is given."]}, "run_times": {"this_property": ["r²SCAN+SOC single point with band energies (10 atoms, 4×4×4 k-mesh, with a search for the band edges over many further k-points): 1.8 min on 16 vCPUs (Intel Xeon)."]}}